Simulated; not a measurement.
{"subject": "A step of wet etching: the Si–C bond of Si(OH)₂F–CH₂SiH₃, attacked in water by H₂O₂ with F⁻, as an oxidant, with 3 further water molecules", "context": "The cluster is a free molecule that stands for one site of SiC or SiCO, with no lattice to hold it. The etchant is met in buffered HF with H₂O₂. Clusters and etchants are crossed systematically, so this needn't be a workable etch, and one step's rate isn't a film's etch rate.", "cluster_smiles": "O[Si:1](O)(F)[CH2:2][SiH3]", "etchant_smiles": "[OH:3][OH:4].[F-]", "numbered_atoms": "1 is the centre, 2 leaves it, and 3 or an atom like it attacks, and parts from 4. Protons on N, O, S and halogens are free to move, so the names are of the starting forms.", "total_charge": -1, "method": {"search": "A learned potential (OrbMol-v2), with a correction for the solvent that we fitted to DFT, searched at random for the complexes, intermediates and saddles, with protons passing directly or by way of the other molecules. It kept only paths on which the named etchant breaks the named bond, though a water may bind the centre too, and which leave the cluster's other bonds whole. So an attack by another of the molecules, on another bond or on a capping group may be faster. Most of that search ran on a quicker network that we taught to copy the potential, which then refined the lowest. All structures are closed shells, so no path by way of radicals, or of the solid's own electrons and holes, was searched.", "structures_and_vibrations": "B3LYP-D4 in PySCF, in a C-PCM continuum of water with SMD's radii (but at least 2 Å for metals), then converged the lowest candidates, followed each saddle downhill to both its ends by relaxations in short steps, and gave the vibrations, by differences of its forces. Its basis is def2-SVP on H to F, and def2-TZVP on heavier atoms without the main groups' f functions, with diffuse functions on N, chalcogens and halogens. Every structure, vibration and energy here is from DFT or beyond. ", "energies": "Final energies are single points by PySCF, in the def2-TZVPD basis with density fitting, in SMD's continuum of water at 25 °C, with SMD18's radii for Br and I and at least 2 Å for each metal. Elements past Kr have def2's scalar-relativistic core potentials, and there is no other relativity, no spin–orbit coupling and no counterpoise correction. The second continuum is C-PCM, with 1.2 times the van der Waals radii (1.32 Å for H, and at least 2.4 Å for metals) and no surface tensions. The values in a vacuum are on the same structures. There most ions with two or more negative charges don't bind their last electrons, which only the basis holds in. CCSD(T) is a composite estimate of its basis limit in a vacuum, with ωB97M-V's solvation energy added: Hartree–Fock in quadruple zeta, MP2's correlation extrapolated from triple and quadruple zeta (both by PySCF), and Psi4's DLPNO-CCSD(T) less its local MP2 in triple zeta, with its normal cut-offs, but for a tight one on pairs and looser ones on triples. The bases are jun-cc-pV(n+d)Z for H, B to F and Al to Cl, cc-pwCVnZ for the d block, and aug-cc-pwCVnZ less its highest diffuse shell for the heavier p block, with core potentials from Cu on. The d block's outer cores and the heavier p block's d shells are correlated, and other cores are frozen. On 14 small reactions of ours, the local approximation was 0.014 eV (0.6% of their mean size) from canonical CCSD(T) on average, and at most 0.04 eV (3%), and bound every complex a little too weakly.", "charges_and_bond_orders": "Charges, Wiberg's bond orders (both in intrinsic atomic orbitals) and frontier levels are ωB97M-V's in SMD. Atoms are numbered by their lines in that point's own structure, and angles are in degrees.", "free_energies": "A free energy adds to each method's energy the zero-point and thermal terms of a rigid rotor and harmonic oscillator, with Grimme's free-rotor entropy for soft modes, at 1 mol/L. Each state is the lowest arrangement that was found for it, with no symmetry number or entropy of conformers, so values are for one bond. Changes of conformer and of hydrogen bonds, the moves of protons away from an intermediate's centre or within the reactants' and products' complexes, and a metal's uptake of water are all taken to be fast.", "barriers_and_rates": "The barrier is the largest rise in free energy along the path, from the separate reactants, their complex, or any intermediate that is reached before that rise's top. B3LYP-D4, with estimated thermal terms, judges which minima off the path are so reached. But where such a minimum seemed deep enough to raise the barrier, and its way in lay within about 30 kJ/mol of that top, ωB97M-V at 25 °C settles it for all methods. Every method's barrier is along the path that is lowest by ωB97M-V, which needn't be its own lowest. Rates are Eyring's, with no tunnelling or recrossing. The continuum is that of pure water at 25 °C at every temperature, which is a rough stand-in for a hot or concentrated bath, and its own entropy is counted in the energy. Bringing molecules together costs a gas's entropy here, so a barrier from the separate reactants probably grows too fast with temperature, by roughly 15 kJ/mol in 100 K, and these rates give no reliable activation energy."}, "known_errors": "These calculations missed their check against measurements, in every method. On 31 measured rates of molecules in water, ωB97M-V's barriers are 13 kJ/mol (17%) off on average, which is over a hundredfold in rate. It orders 49 of 53 clearly different pairs of molecules' rates rightly, but its differences are about as far off as the measured ones are large. Against 19 etch rates of Si, Ge and their compounds, each taken as one site's barrier, it's 27 kJ/mol (30%) off, and orders only 16 of 21 clear pairs rightly, so it doesn't predict selectivities. Its 22 activation energies are 30 kJ/mol (51%) too low on average. No molecule tested an oxidation, fluoride's attack on Si, or any bond of Si or Ge but Si–O, and nothing tested HfO₂, ZrO₂, a low-k film or any III–V compound but AlN. In our oxidations by peroxides, ωB97M-V is on average 14 kJ/mol (about 12% of the barrier) above CCSD(T) at 100 highest saddles whose O–O is over 1.7 Å, by up to 49, but on average level with it at 292 shorter ones. So a barrier with a long O–O is probably too high, and its choice between two mechanisms with unlike O–O lengths is unreliable. The products' complex is the lowest oxidised form that was found, which may lie further steps beyond the last saddle. In our own tests, three new searches in place of the one, with an earlier and less thorough way of following them up, moved 102 barriers by 4 kJ/mol (6%) on average, 13 of them by over 10, and by at most 26. Converging and vibrating the structures again in a triple-zeta basis on every atom moved 21 smaller cases' barriers by 1.2 kJ/mol (1.4%) on average, and by at most 4. The forces leave out the grid's response. Adding it, on a finer grid, moved 34 structures' free energies by 0.3 kJ/mol on average (0.4% of a typical barrier), and by at most 3.", "separate_reactants": {"about": "The zero of every level is the cluster alone at 1 mol/L, and the etchant together with its waters at 1 mol/L, each in the continuum. That leaves out the coming together of F⁻ and H₂O₂ from a dilute bath, whose free energy is −6 kJ/mol by ωB97M-V at 1 mol/L, from three waters round each. The etchant's waters are arranged as in a further search, for forms with fewer hydrogen bonds, whose softer vibrations lower the free energy. ", "cluster": {"centre": "Si2", "centre's_charge": 1.91, "centre's_neighbours": [{"atoms": "Si2–C5", "group": "CH₂(Si), which leaves", "length_ang": 1.829, "bond_order": 0.81, "charge": -1.15}, {"atoms": "Si2–O1", "group": "OH", "length_ang": 1.635, "bond_order": 0.77, "charge": -0.91, "hydrogen_bonds_accepted": 0, "angle_from_the_leaving_atom": 110}, {"atoms": "Si2–O3", "group": "OH", "length_ang": 1.635, "bond_order": 0.77, "charge": -0.91, "hydrogen_bonds_accepted": 0, "angle_from_the_leaving_atom": 109}, {"atoms": "Si2–F4", "group": "F", "length_ang": 1.624, "bond_order": 0.62, "charge": -0.59, "hydrogen_bonds_accepted": 0, "angle_from_the_leaving_atom": 110}], "highest_filled_eV": -11.272, "lowest_empty_eV": 0.721}, "etchant_with_its_waters": {"molecules": "H₂O₂ + F⁻ + 3 H₂O", "highest_filled_eV": -10.671, "imaginary_modes_counted_as_real_per_cm": ["10i"]}}, "mechanism": "oxidation in several steps", "lowest_path_found": [{"point": "the reactants' complex", "molecules": "Si₂CH₇O₂F + H₂O₂ + F⁻ + 3 H₂O", "free_energy_at_25_C_kJ_per_mol": {"ωB97M-V": 24.6, "PBE0-D3(BJ)": 15.2, "r²SCAN-D4": 10.3, "LC-ωPBE-D3(BJ)": 28.1, "ωB97M-V in C-PCM": 14.7}, "energy_without_thermal_terms_by_ωB97M-V_kJ_per_mol": -62.3, "centre": "Si2", "centre's_charge": 1.88, "centre's_neighbours": [{"atoms": "Si2–C5", "group": "CH₂(Si), which leaves", "length_ang": 1.839, "bond_order": 0.8, "charge": -1.14}, {"atoms": "Si2–O1", "group": "OH", "length_ang": 1.64, "bond_order": 0.75, "charge": -0.91, "hydrogen_bonds_accepted": 1, "angle_from_the_leaving_atom": 110}, {"atoms": "Si2–O3", "group": "OH", "length_ang": 1.618, "bond_order": 0.83, "charge": -0.95, "hydrogen_bonds_accepted": 0, "angle_from_the_leaving_atom": 111}, {"atoms": "Si2–F4", "group": "F", "length_ang": 1.632, "bond_order": 0.6, "charge": -0.6, "hydrogen_bonds_accepted": 0, "angle_from_the_leaving_atom": 109}]}, {"point": "saddle 1", "what": "Between the two ends of its descents, Si2–O7 forms and H20 moves from O7 to F9.", "unstable_mode_per_cm": "93i", "that_mode_mostly_changes": ["Si2–O7"], "free_energy_at_25_C_kJ_per_mol": {"ωB97M-V": 64.4, "PBE0-D3(BJ)": 63.6, "r²SCAN-D4": 53.8, "LC-ωPBE-D3(BJ)": 71.9, "ωB97M-V in C-PCM": 51.8}, "energy_without_thermal_terms_by_ωB97M-V_kJ_per_mol": -26.8, "centre": "Si2", "centre's_charge": 1.85, "centre's_neighbours": [{"atoms": "Si2–C5", "group": "CH₂(Si), which leaves", "length_ang": 1.852, "bond_order": 0.77, "charge": -1.13}, {"atoms": "Si2–O1", "group": "OH", "length_ang": 1.65, "bond_order": 0.76, "charge": -0.91, "hydrogen_bonds_accepted": 0, "angle_from_the_leaving_atom": 122}, {"atoms": "Si2–O3", "group": "OH", "length_ang": 1.674, "bond_order": 0.69, "charge": -0.85, "hydrogen_bonds_accepted": 2, "angle_from_the_leaving_atom": 118}, {"atoms": "Si2–F4", "group": "F", "length_ang": 1.664, "bond_order": 0.55, "charge": -0.63, "hydrogen_bonds_accepted": 0, "angle_from_the_leaving_atom": 99}, {"atoms": "Si2–O7", "group": "OH(O)", "length_ang": 2.239, "bond_order": 0.22, "charge": -0.43, "hydrogen_bonds_accepted": 0, "angle_from_the_leaving_atom": 82}], "other_changing_bonds": [{"atoms": "O7–H20", "length_ang": 1.079, "bond_order": 0.57}, {"atoms": "F9–H20", "length_ang": 1.313, "bond_order": 0.27}]}, {"point": "intermediate 1", "what": "an adduct", "molecules": "Si₂CH₈O₄F⁻ + HF + 3 H₂O", "free_energy_at_25_C_kJ_per_mol": {"ωB97M-V": 55.8, "PBE0-D3(BJ)": 56.4, "r²SCAN-D4": 45.4, "LC-ωPBE-D3(BJ)": 64.2, "ωB97M-V in C-PCM": 44.5}, "energy_without_thermal_terms_by_ωB97M-V_kJ_per_mol": -32.8, "centre": "Si2", "centre's_charge": 1.82, "centre's_neighbours": [{"atoms": "Si2–C5", "group": "CH₂(Si), which leaves", "length_ang": 1.872, "bond_order": 0.74, "charge": -1.12}, {"atoms": "Si2–O1", "group": "OH", "length_ang": 1.671, "bond_order": 0.72, "charge": -0.92, "hydrogen_bonds_accepted": 0, "angle_from_the_leaving_atom": 123}, {"atoms": "Si2–O3", "group": "OH", "length_ang": 1.694, "bond_order": 0.67, "charge": -0.85, "hydrogen_bonds_accepted": 2, "angle_from_the_leaving_atom": 120}, {"atoms": "Si2–F4", "group": "F", "length_ang": 1.711, "bond_order": 0.49, "charge": -0.66, "hydrogen_bonds_accepted": 0, "angle_from_the_leaving_atom": 94}, {"atoms": "Si2–O7", "group": "O(O)", "length_ang": 1.915, "bond_order": 0.41, "charge": -0.48, "hydrogen_bonds_accepted": 1, "angle_from_the_leaving_atom": 86}]}, {"point": "saddle 2", "what": "Between the two ends of its descents, C5–O8 forms, Si2–C5 breaks, O7–O8 breaks and H25 moves from F9 to O7.", "unstable_mode_per_cm": "630i", "that_mode_mostly_changes": ["F9–H25", "O7–H25", "O7–O8", "C5–O8"], "free_energy_at_25_C_kJ_per_mol": {"ωB97M-V": 158.4, "PBE0-D3(BJ)": 140.5, "r²SCAN-D4": 93.8, "LC-ωPBE-D3(BJ)": 186.9, "ωB97M-V in C-PCM": 151.7}, "energy_without_thermal_terms_by_ωB97M-V_kJ_per_mol": 80.9, "centre": "Si2", "centre's_charge": 1.87, "centre's_neighbours": [{"atoms": "Si2–C5", "group": "CH₂(Si), which leaves", "length_ang": 2.066, "bond_order": 0.45, "charge": -1.0}, {"atoms": "Si2–O1", "group": "OH", "length_ang": 1.658, "bond_order": 0.72, "charge": -0.95, "hydrogen_bonds_accepted": 0, "angle_from_the_leaving_atom": 94}, {"atoms": "Si2–O3", "group": "OH", "length_ang": 1.674, "bond_order": 0.71, "charge": -0.92, "hydrogen_bonds_accepted": 0, "angle_from_the_leaving_atom": 90}, {"atoms": "Si2–F4", "group": "F", "length_ang": 1.684, "bond_order": 0.54, "charge": -0.63, "hydrogen_bonds_accepted": 0, "angle_from_the_leaving_atom": 166}, {"atoms": "Si2–O8", "group": "O(O)", "length_ang": 1.697, "bond_order": 0.61, "charge": -0.51, "hydrogen_bonds_accepted": 1, "angle_from_the_leaving_atom": 72}], "other_changing_bonds": [{"atoms": "C5–O8", "length_ang": 2.226, "bond_order": 0.26}, {"atoms": "O7–O8", "length_ang": 1.719, "bond_order": 0.67}, {"atoms": "O7–H25", "length_ang": 1.144, "bond_order": 0.48}, {"atoms": "F9–H25", "length_ang": 1.212, "bond_order": 0.35}]}, {"point": "the products' complex", "molecules": "Si₂CH₇O₃F + F⁻ + 4 H₂O", "free_energy_at_25_C_kJ_per_mol": {"ωB97M-V": -280.5, "PBE0-D3(BJ)": -284.2, "r²SCAN-D4": -290.3, "LC-ωPBE-D3(BJ)": -274.9, "ωB97M-V in C-PCM": -292.2}, "energy_without_thermal_terms_by_ωB97M-V_kJ_per_mol": -373.2, "centre": "Si2", "centre's_charge": 1.97, "centre's_neighbours": [{"atoms": "Si2–C5", "group": "CH₂(O)(Si), which leaves", "length_ang": 2.775, "bond_order": 0, "charge": -0.42}, {"atoms": "Si2–O1", "group": "OH", "length_ang": 1.616, "bond_order": 0.79, "charge": -0.94, "hydrogen_bonds_accepted": 0}, {"atoms": "Si2–O3", "group": "OH", "length_ang": 1.606, "bond_order": 0.83, "charge": -0.95, "hydrogen_bonds_accepted": 0}, {"atoms": "Si2–F4", "group": "F", "length_ang": 1.612, "bond_order": 0.62, "charge": -0.59, "hydrogen_bonds_accepted": 0}, {"atoms": "Si2–O8", "group": "O(C)", "length_ang": 1.638, "bond_order": 0.7, "charge": -0.74, "hydrogen_bonds_accepted": 1}]}], "barrier": {"at_25_C_kJ_per_mol": {"ωB97M-V": 158.4, "PBE0-D3(BJ)": 140.5, "r²SCAN-D4": 93.8, "LC-ωPBE-D3(BJ)": 186.9, "ωB97M-V in C-PCM": 151.7}, "range_over_the_methods_kJ_per_mol": 93.1, "that_range_as_percent_of_ωB97M-V's_barrier": 59, "by_ωB97M-V_it_runs": "from the separate reactants to saddle 2", "its_parts_by_ωB97M-V_kJ_per_mol": {"energy_in_a_vacuum": 34.3, "the_continuum": 46.7, "zero_point_energy": 6.7, "thermal_enthalpy": -8.6, "minus_T_times_entropy": 79.4}, "the_same_rise_by_the_structures'_B3LYP-D4_kJ_per_mol": 136.3}, "rates": [{"celsius": 25, "barrier_by_ωB97M-V_kJ_per_mol": 158.4, "log10_of_the_rate_per_second_with_1_mol_per_L_of_etchant_with_its_parts_together": {"ωB97M-V": -15.0, "PBE0-D3(BJ)": -11.8, "r²SCAN-D4": -3.6, "LC-ωPBE-D3(BJ)": -19.9, "ωB97M-V in C-PCM": -13.8}}, {"celsius": 80, "barrier_by_ωB97M-V_kJ_per_mol": 172.2, "log10_of_the_rate_per_second_with_1_mol_per_L_of_etchant_with_its_parts_together": {"ωB97M-V": -12.6, "PBE0-D3(BJ)": -10.0, "r²SCAN-D4": -3.0, "LC-ωPBE-D3(BJ)": -16.8, "ωB97M-V in C-PCM": -11.6}}], "net_reaction": {"about": "That bond's reaction with the neutral reagent, between separate molecules in the continuum with no explicit water, each at 1 mol/L but for water, which is pure. The path's own products may differ from these, as by taking up water. Against eight measured equilibria, ωB97M-V's net reactions are 28 kJ/mol (109%) too favourable for the four in which HF replaces a borate's OH, and 6 (47%) off on average for the rest.", "smiles": "OO + O[Si](O)(F)C[SiH3] >> O + O[Si](O)(F)OC[SiH3]", "free_energy_at_25_C_kJ_per_mol": {"ωB97M-V": -299.1, "PBE0-D3(BJ)": -292.4, "r²SCAN-D4": -296.7, "LC-ωPBE-D3(BJ)": -296.1, "CCSD(T)": -308.5, "ωB97M-V in C-PCM": -300.7}, "energy_without_thermal_terms_by_ωB97M-V_kJ_per_mol": -317.2}, "other_saddles_or_held_points": {"about": "These are the structures' own B3LYP-D4 energies, with no thermal terms, above the reactants' complex. None is on the paths above.", "list": [{"between": ["the reactants' complex", "an adduct"], "is_a_saddle": true, "energy_kJ_per_mol": 30.5, "changing_bonds_ang": ["Si–F 2.19"]}, {"between": ["the reactants' complex", "an adduct"], "is_a_saddle": true, "energy_kJ_per_mol": 130.7, "changing_bonds_ang": ["Si–O 2.98", "O–H 1.46", "O–H 1.39", "F–H 0.99", "O–H 1.08"]}, {"between": ["the products' complex", "an adduct"], "is_a_saddle": true, "energy_kJ_per_mol": 141.9, "changing_bonds_ang": ["O–H 1.57", "Si–C 2.02", "C–O 2.24", "O–O 1.67", "O–H 1.02"]}]}, "starts_in_the_search": 7258, "series": ["Si–CH₂SiH₃, with OH or F on the centre, in which what changes is the number of F groups on the centre", "Si(OH)₂F–CH₂SiH₃ with each etchant"], "structures_ang": {"the separate cluster": ["O 1.239 -0.969 -1.337", "Si 0.697 -0.942 0.206", "O -0.572 -1.939 0.470", "F 1.916 -1.478 1.137", "C 0.239 0.766 0.675", "Si -1.131 1.597 -0.307", "H 1.563 -1.793 -1.733", "H -0.510 -2.887 0.274", "H -0.060 0.757 1.738", "H 1.142 1.397 0.601", "H -0.752 1.716 -1.737", "H -1.381 2.959 0.229", "H -2.391 0.817 -0.216"], "the reactants' complex": ["O -0.158 0.787 -0.287", "Si -0.525 0.214 1.205", "O 0.381 -1.047 1.660", "F -2.073 -0.292 1.112", "C -0.424 1.576 2.437", "Si -1.368 3.154 2.063", "O 0.044 -0.967 -3.351", "O -0.978 -0.660 -2.381", "F 0.906 -2.883 0.045", "O 2.578 1.023 -0.707", "O 2.135 -1.516 -1.824", "O -1.322 -3.011 -1.242", "H -0.420 0.260 -1.094", "H 0.597 -1.802 1.012", "H -0.771 1.184 3.410", "H 0.641 1.840 2.567", "H -0.818 3.826 0.858", "H -2.806 2.869 1.821", "H -1.269 4.097 3.207", "H 0.857 -1.151 -2.781", "H -1.196 -1.559 -1.977", "H 2.791 1.690 -1.376", "H 1.606 1.096 -0.572", "H 1.720 -2.041 -1.087", "H 2.392 -0.656 -1.422", "H -2.043 -3.012 -0.594", "H -0.477 -3.020 -0.702"], "saddle 1": ["O -1.385 1.747 1.345", "Si 0.160 1.302 0.976", "O 0.608 -0.234 1.468", "F 0.866 2.147 2.223", "C 1.076 2.046 -0.452", "Si 0.283 3.582 -1.175", "O -0.890 0.216 -0.676", "O -2.204 -0.296 -0.389", "F 0.108 -1.257 -2.276", "O -1.461 -2.132 1.398", "O 0.001 -4.214 0.284", "O 1.668 -2.151 -0.385", "H -2.080 1.271 0.855", "H 1.120 -0.251 2.292", "H 1.204 1.317 -1.268", "H 2.083 2.324 -0.097", "H -1.044 3.277 -1.768", "H 0.094 4.622 -0.130", "H 1.142 4.160 -2.243", "H -0.454 -0.457 -1.399", "H -2.018 -1.061 0.234", "H -1.057 -2.937 0.995", "H -0.690 -1.559 1.594", "H 1.145 -1.844 -1.175", "H -0.352 -4.572 -0.545", "H 1.405 -1.511 0.308", "H 0.672 -3.536 0.005"], "intermediate 1": ["O -2.097 1.497 1.083", "Si -0.469 1.166 0.902", "O 0.147 -0.161 1.756", "F -0.096 2.246 2.175", "C 0.619 2.050 -0.340", "Si -0.254 3.434 -1.243", "O -0.907 -0.028 -0.529", "O -2.102 -0.824 -0.363", "F 0.335 -1.175 -2.185", "O -0.873 -2.664 1.163", "O 2.519 -1.444 0.846", "O 1.075 -3.315 -0.733", "H -2.660 0.882 0.584", "H 0.400 0.060 2.666", "H 1.011 1.360 -1.103", "H 1.482 2.486 0.189", "H -1.400 2.922 -2.039", "H -0.778 4.454 -0.296", "H 0.669 4.129 -2.182", "H -0.197 -0.641 -1.431", "H -1.769 -1.598 0.177", "H -0.214 -3.037 0.536", "H -0.424 -1.872 1.535", "H 2.161 -2.179 0.309", "H 1.717 -0.966 1.142", "H 0.827 -2.649 -1.413", "H 1.277 -4.134 -1.210"], "saddle 2": ["O -2.061 -1.420 0.369", "Si -0.412 -1.529 0.234", "O 0.191 -3.032 -0.189", "F -0.099 -1.732 1.876", "C -0.402 -0.962 -1.753", "Si -0.908 0.753 -2.245", "O 1.091 0.643 1.525", "O 0.471 -0.085 0.097", "F -0.862 1.465 2.558", "O 2.940 0.218 -1.223", "O 2.470 2.535 0.184", "O -2.877 -0.223 2.705", "H -2.391 -1.116 1.249", "H 0.367 -3.612 0.568", "H -1.188 -1.694 -2.014", "H 0.538 -1.272 -2.229", "H -1.931 1.315 -1.324", "H -1.510 0.782 -3.612", "H 0.249 1.684 -2.274", "H 1.549 1.410 1.074", "H 2.071 -0.038 -0.847", "H 2.813 0.190 -2.183", "H 1.889 3.136 -0.308", "H 2.753 1.857 -0.474", "H 0.139 1.050 2.014", "H -2.122 0.423 2.711", "H -2.767 -0.746 3.513"], "the products' complex": ["O -0.564 -1.758 0.818", "Si -0.265 -1.757 -0.770", "O 1.261 -1.981 -1.218", "F -1.105 -3.013 -1.333", "C -2.192 0.072 -1.573", "Si -3.118 0.279 0.073", "O 1.123 1.657 -1.338", "O -0.835 -0.407 -1.502", "F 2.957 -0.184 -0.917", "O 0.718 -0.049 2.321", "O 0.374 2.435 1.168", "O 3.353 -0.406 1.633", "H -0.080 -1.095 1.408", "H 1.888 1.040 -1.190", "H -2.151 1.059 -2.060", "H -2.778 -0.585 -2.239", "H -4.355 1.038 -0.248", "H -2.308 1.051 1.046", "H -3.501 -1.025 0.665", "H 1.970 -1.252 -1.099", "H 0.553 0.855 1.957", "H 1.678 -0.210 2.141", "H 0.640 2.200 0.240", "H -0.574 2.629 1.111", "H 0.383 1.046 -1.526", "H 3.251 -0.335 0.641", "H 3.679 -1.304 1.792"]}, "run_times": ["search by a learned potential (OrbMol-v2) plus a model of solvation (27 atoms): 644 s on 32 vCPUs (AMD EPYC).", "convergence of saddles, with the descents to their ends, by B3LYP-D4 in C-PCM water, in PySCF, 7 runs (27 atoms): 92 to 787 s each on 8 vCPUs (AMD EPYC, Intel Xeon).", "relaxation of the lowest candidates by B3LYP-D4 in C-PCM water, in PySCF, 4 runs (27 atoms): 64 to 564 s each on 8 vCPUs (AMD EPYC, Intel Xeon).", "vibrations by B3LYP-D4 in C-PCM water, in PySCF, 6 runs (14 to 27 atoms): 136 to 1,323 s each on 16 vCPUs (AMD EPYC, Intel Xeon).", "def2-TZVPD single points in PySCF, in four functionals in SMD water, and in ωB97M-V also in C-PCM and a vacuum, 11 runs (3 to 27 atoms): 18 to 1,502 s each on 4 vCPUs (AMD EPYC, Intel Xeon).", "search by a learned potential (OrbMol-v2) plus a model of solvation, 3 runs (13 to 14 atoms): 39 to 355 s each on 16 vCPUs (AMD EPYC).", "relaxation of the lowest candidates by B3LYP-D4 in C-PCM water, in PySCF, 5 runs (3 to 14 atoms): 17 to 253 s each on 4 vCPUs (AMD EPYC, Intel Xeon).", "vibrations by B3LYP-D4 in C-PCM water, in PySCF, 4 runs (3 to 14 atoms): 7 to 311 s each on 4 vCPUs (AMD EPYC).", "search by a learned potential (OrbMol-v2) plus a model of solvation, 2 runs (3 to 4 atoms): 10 to 60 s each on 4 vCPUs (AMD EPYC)."]}